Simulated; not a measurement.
{"formula": "Cu2ZnSiSe4", "space_group": "I-42m", "property": "shifts of the vibrations at Γ with pressure", "method": {"name": "harmonic modes at Γ, from force constants by perturbation theory in r²SCAN, in cells with 2% less and more volume, with the shape and atoms relaxed", "program": "The DFT code, with our own scripts for the modes and their slopes", "known_error": "In our tests on 14 insulators without moments, half of 62 measured slopes, all under 10 cm⁻¹ per GPa, were met within 0.4, and nine in ten within 1.1."}, "notes": ["A Grüneisen parameter is −d ln ν/d ln V, and a slope is that times the frequency over the bulk modulus, both at zero pressure and 0 K.", "In our tests, two codes' Grüneisen parameters differed by up to 0.15 for lines above 170 cm⁻¹, and mostly by up to 0.4 for those from 90 to 150, and none under 90 was compared. For a line near 90 cm⁻¹ that pressure softens fast, they were −5.9 and −4.4.", "Polar modes are taken at their transverse frequencies.", "The remaining notes are on the crystal's structure and ground state.", "r²SCAN puts Cu's and Ag's filled d levels too high, so such a compound's gap is typically 0.6 to 1.1 eV too narrow, and can close."], "structure": {"cell": {"a": 5.521, "c": 11.083}, "sites": [["Cu", "4d", 0, 0.5, 0.25], ["Zn", "2a", 0, 0, 0], ["Si", "2b", 0, 0, 0.5], ["Se", "8i", 0.2367, 0.2367, 0.3748]], "relaxed_in": "r²SCAN", "starting_structure": "a calculated one from the Materials Project"}, "values": {"highest_mode_slope_cm-1_per_GPa": 6.0, "highest_mode_gruneisen_parameter": 1.08, "least_gruneisen_parameter_of_modes_from_50_cm-1": -1.2, "modes": [{"frequency_cm-1": 64, "symmetry": "E", "allowed_in": "Raman and infrared", "gruneisen_parameter": -1.2, "slope_cm-1_per_GPa": -1.1, "kinetic_energy_and_motion": "Se 39%, Cu 31%, Zn 29%"}, {"frequency_cm-1": 74, "symmetry": "B1", "allowed_in": "Raman", "gruneisen_parameter": 0.5, "slope_cm-1_per_GPa": 0.5, "kinetic_energy_and_motion": "Cu 73%, Se 27%"}, {"frequency_cm-1": 101, "symmetry": "E", "allowed_in": "Raman and infrared", "gruneisen_parameter": 0.5, "slope_cm-1_per_GPa": 0.6, "kinetic_energy_and_motion": "Cu 59%, Se 34%"}, {"frequency_cm-1": 102, "symmetry": "B2", "allowed_in": "Raman and infrared", "gruneisen_parameter": 0.1, "slope_cm-1_per_GPa": 0.2, "kinetic_energy_and_motion": "Zn 53%, Se 35%"}, {"frequency_cm-1": 159, "symmetry": "B2", "allowed_in": "Raman and infrared", "gruneisen_parameter": 2.5, "slope_cm-1_per_GPa": 5.5, "kinetic_energy_and_motion": "Cu 73%, Se 25%; stretches Cu–Se"}, {"frequency_cm-1": 165, "symmetry": "E", "allowed_in": "Raman and infrared", "gruneisen_parameter": 2.1, "slope_cm-1_per_GPa": 4.9, "kinetic_energy_and_motion": "Cu 38%, Zn 32%, Se 28%; stretches Cu–Se"}, {"frequency_cm-1": 180, "symmetry": "A2", "allowed_in": "neither Raman nor infrared", "gruneisen_parameter": 1.66, "slope_cm-1_per_GPa": 4.2, "kinetic_energy_and_motion": "Se 100%; stretches Cu–Se"}, {"frequency_cm-1": 186, "symmetry": "A1", "allowed_in": "Raman", "gruneisen_parameter": 1.37, "slope_cm-1_per_GPa": 3.5, "kinetic_energy_and_motion": "Se 100%"}, {"frequency_cm-1": 197, "symmetry": "E", "allowed_in": "Raman and infrared", "gruneisen_parameter": 2.2, "slope_cm-1_per_GPa": 6.0, "kinetic_energy_and_motion": "Se 63%, Cu 37%; stretches Cu–Se"}, {"frequency_cm-1": 199, "symmetry": "E", "allowed_in": "Raman and infrared", "gruneisen_parameter": 2.38, "slope_cm-1_per_GPa": 6.6, "kinetic_energy_and_motion": "Se 62%, Zn 26%"}, {"frequency_cm-1": 211, "symmetry": "A1", "allowed_in": "Raman", "gruneisen_parameter": 1.34, "slope_cm-1_per_GPa": 3.9, "kinetic_energy_and_motion": "Se 100%"}, {"frequency_cm-1": 217, "symmetry": "B2", "allowed_in": "Raman and infrared", "gruneisen_parameter": 1.73, "slope_cm-1_per_GPa": 5.2, "kinetic_energy_and_motion": "Se 67%, Zn 33%"}, {"frequency_cm-1": 221, "symmetry": "B1", "allowed_in": "Raman", "gruneisen_parameter": 2.03, "slope_cm-1_per_GPa": 6.2, "kinetic_energy_and_motion": "Se 73%, Cu 27%; stretches Cu–Se"}, {"frequency_cm-1": 375, "symmetry": "E", "allowed_in": "Raman and infrared", "gruneisen_parameter": 1.15, "slope_cm-1_per_GPa": 6.0, "kinetic_energy_and_motion": "Si 84%, Se 16%; stretches Si–Se"}, {"frequency_cm-1": 403, "symmetry": "B2", "allowed_in": "Raman and infrared", "gruneisen_parameter": 1.08, "slope_cm-1_per_GPa": 6.0, "kinetic_energy_and_motion": "Si 83%; stretches Si–Se"}], "bulk_modulus_GPa": 72, "percent_change_of_axes_for_1_percent_of_volume": {"a": 0.33, "c": 0.33}}, "ground_state": {"method": "r²SCAN", "program": "dft", "energy_above_hull_meV_per_atom": 6, "magnetic_order": "none"}, "notes_on_the_results": {"notes": ["A separate calculation of its harmonic spectrum, by frozen waves, found no imaginary mode at its own wavevectors.", "The remaining notes are on the crystal's structure and ground state.", "Another structure of this formula, one from the Materials Project in space group I-4, lies 6 meV per atom below the crystal."]}, "run_times": {"this_property": ["r²SCAN relaxation in a fixed cell, 5 runs (8 atoms, 245 k-points): from 18 s to 41 s (both of those: 1 step) on 4 vCPUs (AMD EPYC), summing to 2.6 min.", "r²SCAN DFPT Γ-point phonons with their ground state, 3 runs (8 atoms, 245 k-points): 39 to 47 s each on 16 vCPUs (Intel Xeon), summing to 2.2 min.", "Together these used 46 vCPU-minutes."]}}